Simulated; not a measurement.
{"formula": "C8H8N4O2", "space_group": "P-1", "property": "effective masses", "method": {"name": "r²SCAN+rVV10 without spin–orbit coupling or phonons, as the bare bands' conductivity masses, averaged over each edge's carriers at 300 K", "program": "The DFT code and BoltzTraP2 26.3.1"}, "notes": ["A carrier's mass is the harmonic mean over directions.", "The distance to the next band is the least at one k-point, among the states within 0.1 eV of the edge.", "Values are capped at 50 mₑ. A heavier mass is only rough, and the interpolation's noise can make it far too light.", "Coordinates of k are in the reciprocal axes of the conventional cell.", "The remaining notes are on the crystal's structure and ground state.", "In a crystal of molecules, the gap in r²SCAN+rVV10 was typically 35 to 45% narrower than by G₀W₀ in our tests."], "values": {"electron_mass_mₑ": 4.3, "electron_masses_by_direction_mₑ": {"at 16° from [110]": 2.1, "at 7° from c": 4.8, "at 5° from [1−10]": "over 50"}, "electron_density_of_states_mass_mₑ": 7.2, "effective_density_of_conduction_states_at_300_K_per_cm3": 4.8e+20, "conduction_bottom_at": "zone-boundary point k = (0.5, −0.5, 0.5)", "distance_to_the_next_conduction_band_eV": 0.36, "hole_mass_mₑ": 3.7, "hole_masses_by_direction_mₑ": {"at 17° from [011]": 2.0, "at 4° from [01−1]": 3.4, "at 5° from the normal to the bc plane": 50}, "hole_density_of_states_mass_mₑ": 5.4, "effective_density_of_valence_states_at_300_K_per_cm3": 3.1e+20, "valence_top_at": "zone-boundary point k = (0.5, −0.5, 0.5)", "distance_to_the_next_valence_band_eV": 0.3}, "structure": {"cell": {"a": 6.483, "b": 7, "c": 9.654, "alpha": 105.18, "beta": 101.38, "gamma": 108.43}, "sites": [["C", "2i", 0.0854, 0.0242, 0.2931], ["C", "2i", 0.0634, 0.2667, 0.0024], ["C", "2i", 0.1482, 0.0845, 0.7833], ["C", "2i", 0.1703, 0.8421, 0.0762], ["C", "2i", 0.1565, 0.418, 0.1567], ["C", "2i", 0.1986, 0.6306, 0.3872], ["C", "2i", 0.2202, 0.2269, 0.9294], ["C", "2i", 0.2435, 0.9854, 0.2225], ["H", "2i", 0.0394, 0.2047, 0.4672], ["H", "2i", 0.2251, 0.6361, 0.6828], ["H", "2i", 0.2535, 0.477, 0.78], ["H", "2i", 0.2712, 0.0551, 0.7282], ["H", "2i", 0.2941, 0.8162, 0.0212], ["H", "2i", 0.4012, 0.3091, 0.9888], ["H", "2i", 0.4244, 0.0717, 0.2826], ["H", "2i", 0.4416, 0.2699, 0.5576], ["O", "2i", 0.1641, 0.1692, 0.4348], ["O", "2i", 0.1631, 0.725, 0.5032], ["N", "2i", 0.0397, 0.4829, 0.2528], ["N", "2i", 0.1958, 0.5946, 0.773], ["N", "2i", 0.3772, 0.5172, 0.2246], ["N", "2i", 0.3998, 0.646, 0.3646]], "relaxed_in": "r²SCAN+rVV10", "starting_structure": "a measured one from the Crystallography Open Database"}, "ground_state": {"method": "r²SCAN+rVV10", "program": "dft", "energy_above_hull_meV_per_atom": 235, "magnetic_order": "none"}, "notes_on_the_results": {"notes": ["Electrons, whose edge lies at the zone-boundary point k = (0.5, −0.5, 0.5): 2.08 mₑ at 16° from [110], 4.79 at 7° from c and 190 at 5° from [1−10], with a harmonic mean of 4.31. Their density-of-states mass, with all bands and valleys, is 7.18 mₑ. At the edge's own wavevector, the next band lies 0.59 eV higher. Among the states within 0.1 eV of the edge, that vertical distance falls to about 0.36 eV.", "The remaining notes are on the crystal's structure and ground state.", "Its volume ends 6% smaller than in the measured structure from which it began. The calculation leaves out thermal and zero-point expansion."], "on_the_method": {"known_error": "We have no test on crystals of molecules or on bands as narrow as its electrons' and holes', whose masses depend strongly on the functional, and whose real carriers often hop as small polarons."}}, "run_times": {"this_property": ["r²SCAN+rVV10 single point with band energies, 4 runs (44 atoms, 36 k-points): from 18 s (bands at 82 k-points) to 41 s (bands at 320 k-points) on 16 vCPUs, summing to 1.8 min.", "BoltzTraP2, band interpolation and Boltzmann transport (44 atoms, 4 bands, 345 irreducible k-points): 3 s on 4 vCPUs (AMD EPYC).", "Together these used 28 vCPU-minutes."]}}